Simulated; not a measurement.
{"formula": "Li2PbSnSeS3", "space_group": "Cm", "property": "spin–orbit splittings at the band edges", "method": {"name": "r²SCAN with spin–orbit coupling", "program": "dft", "known_error": "In our tests on 11 semiconductors with no atom heavier than tellurium, r²SCAN's split-off energies were typically 5% under the measured ones (in Carrier and Wei, arXiv:cond-mat/0403409), while its gaps are usually too narrow, and its spin splittings have had only one test against measurement (Sakano et al., arXiv:1205.3005)."}, "notes": ["The bands, and so the gap, were made self-consistent with spin–orbit coupling, with no atom moved.", "Coordinates of k are in the reciprocal axes of the conventional cell.", "The remaining notes are on the crystal's structure and ground state.", "The gap in r²SCAN is typically 20 to 30% too narrow, by our tests.", "With spin–orbit coupling a gap in r²SCAN is usually too narrow, so it needn't be nearer the real one than the gap without."], "structure": {"cell": {"a": 8.304, "b": 9.458, "c": 6.296, "beta": 130.67}, "sites": [["Li", "4b", 0, 0.2403, 0], ["Pb", "2a", 0.4998, 0, 0.4557], ["Sn", "2a", 0.0219, 0, 0.5176], ["Se", "2a", 0.6308, 0, 0.0935], ["S", "2a", 0.0732, 0, 0.9411], ["S", "4b", 0.1764, 0.2103, 0.5046]], "relaxed_in": "r²SCAN", "starting_structure": "a calculated one from the Open Quantum Materials Database"}, "values": {"r²SCAN_gap_without_the_coupling_eV": 2.32, "r²SCAN_gap_with_the_coupling_eV": 1.72, "valence_top_at": "near k = (0.35, 0.6, −0.47)", "conduction_bottom_at": "near k = (0.07, 0.74, 0.36)", "valence_spin_splitting_meV": 17, "valence_spin_splitting_coefficient_α_eV_Å": 0.08, "conduction_spin_splitting_meV": 1100}, "ground_state": {"method": "r²SCAN", "program": "dft", "energy_above_hull_meV_per_atom": 34, "magnetic_order": "none"}, "notes_on_the_results": {"notes": ["Without the coupling, neither edge is a threefold level that lies clear of the other bands, so no split-off energy is given.", "Spins at the valence edge: the band's two branches lie 17 meV apart. The edge lies 0.141 Å⁻¹ from the zone-boundary point k = (0.5, 0.5, −0.5), where time reversal makes them meet, and 3.3 meV higher than the band there. Near that point they part by 2αk, with a linear coefficient α of 0.08 eV Å roughly along [1 −1 2], 0.07 roughly along [0 2 3], and next to nothing at right angles to both. The spins mix Rashba's pattern with a radial one. Their component along any one axis makes up at most 56% of their squared length, with each direction of k weighted by its splitting squared. The points that are equivalent to it, or nearly, have other axes, and over them all the share is 50%. Rashba's pattern makes up 36% of the spins' squared length, with the same weights.", "Spins at the conduction edge: the next level's spin isn't opposed to the edge's. The edge and the nearest level with an opposed spin lie 1.08 eV apart. The edge is a valley away from the k-points at which time reversal makes them meet, so it has no linear coefficient. Of such points the band comes nearest to the edge at the zone-boundary point k = (1, 0, −0.5), 362 meV higher, near which its branches part by 2αk, with α of 2.77 eV Å roughly along [1 0 3], 2.15 along [0 1 0], and next to nothing at right angles to both."]}, "run_times": {"this_property": ["r²SCAN+SOC single point with band energies (8 atoms, 60 k-points, with a search for the band edges over many further k-points): 31 s on 16 vCPUs (Intel Xeon)."]}}